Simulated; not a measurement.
{"formula": "Tl3InCr2Cl9", "space_group": "P-3m1", "property": "band gap", "method": {"name": "HSE06, without phonons or spin–orbit coupling", "program": "dft", "known_error": "In our tests HSE06 left no gap in two magnets that are measured to have one of about 1 eV or more."}, "notes": ["The calculation keeps the crystal's symmetry, so it could miss a gap that needs orbitals or charges to order, or atoms to pair.", "The remaining notes are on the crystal's structure and ground state.", "r²SCAN+U+rVV10 can choose the wrong magnetic order, or give one to a crystal that really has none."], "caution": "The crystal's structure or ground state is in some doubt; see the notes after the results.", "structure": {"cell": {"a": 7.104, "c": 8.748}, "sites": [["Tl", "1a", 0, 0, 0], ["Tl", "2d", "1/3", "2/3", 0.317], ["In", "1b", 0, 0, 0.5], ["Cr", "2d", "1/3", "2/3", 0.8419], ["Cl", "3e", 0.5, 0, 0], ["Cl", "6i", 0.1715, 0.8285, 0.6759]], "relaxed_in": "r²SCAN+U+rVV10 (U = 1 eV on Cr)", "starting_structure": "a calculated one from the Alexandria database"}, "values": {"band_gap_eV": 0.0, "sizes_of_the_largest_moments_within_atomic_spheres_μB": {"Cr": 3.61}}, "ground_state": {"method": "r²SCAN+U+rVV10", "program": "dft", "energy_above_hull_meV_per_atom": 54, "band_gap_eV": 0.0, "band_gap_with_spin_orbit_eV": 0.0, "magnetic_order": "antiferromagnetic"}, "notes_on_the_results": {"notes": ["The valence and conduction bands overlap, by at least 0.15 eV.", "The remaining notes are on the crystal's structure and ground state.", "The crystal comes out as a metal with its U, which suits insulators: a U favours moments, and an order of charges or orbitals that would open a gap can be missed."]}, "run_times": {"this_property": ["HSE06 single point with band energies, 2 runs (30 atoms, 16 k-points, bands at 5 k-points, spin-polarised): 2.5 to 3.0 min each on 32 vCPUs (Intel Xeon).", "PBEsol+U single point, 6 runs (30 atoms, 4 k-points, spin-polarised): 19 to 38 s each on 4 vCPUs (Intel Xeon), summing to 3.1 min.", "PBEsol+U search for the lowest filling of the orbitals (30 atoms, 4 k-points, spin-polarised, light settings): 3.9 min on 4 vCPUs (Intel Xeon).", "Together these used 3.4 vCPU-hours."]}}